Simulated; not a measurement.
{"formula": "PrGdZn2As2O2", "space_group": "P4mm", "property": "band gap", "method": {"name": "HSE06, without phonons or spin–orbit coupling", "program": "our DFT code", "known_error": "In our tests on six semiconductors with 4f electrons in the core, HSE06's gap was narrower than the measured one, mostly an edge of absorption, by 0.35 eV on average and by up to 0.6."}, "notes": ["Whether the gap is direct is judged in the zone of the magnetic cell, which is twice as large as the crystal's primitive cell and folds its bands.", "Real 4f levels can lie within the gap, and absorb light below it.", "HSE06 with spin–orbit coupling isn't set up here for magnets.", "The remaining notes are on the crystal's structure and ground state.", "Pr is calculated as trivalent, with its 4f electrons held in the core, so their moment and levels are left out. Its PAW file is pslibrary's, regenerated with an added f projector that was set by agreement with VASP.", "Pr's filled 4f level can really lie above the anions' bands, and narrow the gap greatly. Pr₂O₃'s measured optical gap is 3.9 eV (quoted by Boust et al., arXiv:2110.00400), while in our test HSE06 gave 5.3 with Pr's 4f shell frozen.", "r²SCAN can choose the wrong magnetic order, or give one to a crystal that really has none."], "values": {"band_gap_eV": 1.67, "gap_type": "direct", "least_direct_gap_eV": 1.67, "band_gap_with_spin_orbit_eV": null}, "structure": {"cell": {"a": 4.016, "c": 9.011}, "sites": [["Pr", "1a", 0, 0, 0], ["Gd", "1b", 0.5, 0.5, 0.2585], ["Zn", "2c", 0.5, 0, 0.6308], ["As", "1a", 0, 0, 0.458], ["As", "1b", 0.5, 0.5, 0.8064], ["O", "2c", 0.5, 0, 0.1389]], "relaxed_in": "r²SCAN", "starting_structure": "a calculated one from the Open Quantum Materials Database"}, "ground_state": {"method": "r²SCAN", "program": "our DFT code", "energy_above_hull_meV_per_atom": 2, "band_gap_eV": 1.25, "magnetic_order_without_the_4f_moments_of_Pr": "antiferromagnetic"}, "run_times": {"this_property": ["Our DFT code, HSE06 single point, 2 runs (16 atoms, 32 k-points, spin-polarised): 1.9 to 2.8 min each on 16 vCPUs.", "Our DFT code, PBEsol+U single point (16 atoms, 8 k-points, spin-polarised): 14 s on 4 vCPUs (Intel Xeon).", "Together these used 76 vCPU-minutes."]}}